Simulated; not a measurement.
{"formula": "CaCu2Al2", "space_group": "I4/mmm", "property": "relaxed structure and formation energy", "method": {"name": "r²SCAN", "program": "dft", "known_error": "On alloys and other crystals with few anions or none in our tests, it missed measured formation enthalpies by 0.05 eV per atom and volumes by 1.5% on average. Its competing phases and elements may have used any of our builds. Put on one zero, their energies agreed within 0.13 meV per atom in nine of ten, but about one magnetic run in fifty ended in another state."}, "notes": ["A learned potential took the relaxation's first steps, and DFT finished it. No distortion of lower symmetry was looked for, except any that an order of spins or orbitals brings, so the crystal may be unstable against one.", "The hull is built from a list of measured and predicted phases of these elements, in the same method. Most of those were relaxed by a learned potential and then loosely by DFT, which in a few left the potential's cell as it was.", "In our tests the cohesive energies of 22 transition metals missed by 0.4 eV per atom on average, and a compound carries its elements' errors in proportion.", "The states at the Fermi level are averaged over about 0.1 eV.", "A label such as Cu1 counts that element's sites, in the structure's order.", "The formation energy is relative to fcc Ca, fcc Cu and fcc Al."], "values": {"formation_energy_eV_per_atom": -0.266, "energy_above_hull_meV_per_atom": 65, "cohesive_energy_eV_per_atom": 3.68, "band_gap_eV": 0.0, "states_at_fermi_level_per_eV_per_atom": 0.43, "unenhanced_sommerfeld_coefficient_mJ_per_K2_per_mol_of_atoms": 1.02, "density_g_per_cm3": 4.12, "volume_Å3_per_atom": 17.82, "magnetic_order": "none", "dimensions_of_bonding": 3, "is_polar": false, "nearest_neighbours_Å": {"Cu–Al": 2.44, "Ca–Al": 3.21}, "neighbours": {"Ca": "8 Al (4 at 3.21 and 4 at 3.34 Å) and 8 Cu (4 at 3.22 and 4 at 3.23 Å)", "Cu1": "4 Al at 2.44 Å, 4 Cu at 2.97 Å and 4 Ca at 3.23 Å [distorted cuboctahedron]", "Cu2": "5 Al (1 at 2.47 and 4 at 2.49 Å), 1 Cu at 2.70 Å and 4 Ca at 3.22 Å", "Al1": "4 Cu at 2.49 Å, 4 Al at 2.97 Å and 4 Ca at 3.34 Å", "Al2": "5 Cu (4 at 2.44 and 1 at 2.47 Å) and 4 Ca at 3.21 Å"}, "lowest_mixture_of_other_formulas": [{"formula": "CaCuAl2", "space_group": "Cmcm", "share_of_atoms": 0.4, "formation_energy_eV_per_atom": -0.362, "structure_is_by_analogy": true}, {"formula": "CaCu2Al", "space_group": "P6_3/mmc", "share_of_atoms": 0.3, "formation_energy_eV_per_atom": -0.279, "structure_is_from": "Alexandria"}, {"formula": "CaCu6Al5", "space_group": "Fddd", "share_of_atoms": 0.3, "formation_energy_eV_per_atom": -0.342, "structure_is_by_analogy": true}], "energy_above_that_mixture_meV_per_atom": 65}, "structure": {"cell": {"a": 4.196, "c": 20.242}, "sites": [["Ca", "4e", 0, 0, 0.1284], ["Cu", "4d", 0, 0.5, 0.25], ["Cu", "4e", 0, 0, 0.4333], ["Al", "4c", 0, 0.5, 0], ["Al", "4e", 0, 0, 0.3114]], "relaxed_in": "r²SCAN", "before_relaxation": {"source": "a calculated one from the Alexandria database", "space_group": "I4/mmm", "cell": {"a": 4.158, "c": 20.97}, "sites": [["Ca", "4e", 0, 0, 0.1262], ["Cu", "4d", 0, 0.5, 0.25], ["Cu", "4e", 0, 0, 0.4321], ["Al", "4c", 0, 0.5, 0], ["Al", "4e", 0, 0, 0.3135]]}}, "notes_on_the_results": {"notes": ["Another structure of this formula, one from Alexandria in space group I4/mmm too but with its atoms arranged differently, lies 20 meV per atom below the crystal. That structure has a formation energy of −0.286 eV per atom and 17.7 Å³ per atom, and is listed with 5 atoms in its primitive cell. On its own mesh of k-points, that structure's gap is zero in r²SCAN.", "No lower state came from starting with parallel spins."]}, "run_times": {"relaxation_and_ground_state": ["The learned potential PET-MAD, first guess at the structure, which DFT may not use (10 atoms): 12 s on 4 vCPUs (Intel Xeon).", "r²SCAN single point, 5 runs (10 atoms): from 11 s (64 k-points, spin-polarised) to 29 s (576 k-points) on 4 vCPUs (Intel Xeon), summing to 93 s.", "r²SCAN relaxation, 2 runs (10 atoms): 20 s (243 k-points, 7 steps) and 25 s (576 k-points, 4 steps) on 16 vCPUs (Intel Xeon).", "r²SCAN single point with band energies (10 atoms, 256 k-points, bands at 119 k-points): 13 s on 16 vCPUs (Intel Xeon).", "Together these used 22 vCPU-minutes."]}}